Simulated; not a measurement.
{"formula": "CaBiBS4", "space_group": "C2/m", "property": "large polarons", "method": {"name": "r²SCAN+rVV10, by Fröhlich's model and Feynman's solution of it, from the band masses, the Born charges and the vibrations at Γ, with the response to a field in r²SCAN", "program": "dft", "known_error": "In our tests on six simple semiconductors and halides, the electrons' coupling lay within 20% of the value that follows from measurements in five (listed by Devreese, arXiv:cond-mat/0004497) and was half of it in CuCl (whose measured phonon we took from memory), and holes, edges of d or f bands and compounds of Pb, Bi or Po weren't tested."}, "notes": ["Spin–orbit coupling is left out. Where an edge is made of the levels of Bi, other than s levels, it can change that carrier's mass severalfold, and the other values change with the mass.", "Masses are in electron masses, at the polar phonons' energy from each band edge, and α is the Fröhlich coupling. The model leaves out short-range forces, which can trap a carrier whatever its α.", "Here k is in the reciprocal vectors of the cell that is given.", "The remaining notes are on the crystal's structure and ground state.", "With spin–orbit coupling a gap in r²SCAN+rVV10 is usually too narrow, so it needn't be nearer the real one than the gap without."], "caution": "The crystal's structure or ground state is in some doubt; see the notes after the results.", "values": {"electron_frohlich_coupling": null, "electron_polaron_binding_meV": null, "electron_polaron_mass_m_e": null, "hole_frohlich_coupling": 2.72, "hole_polaron_binding_meV": 68, "hole_polaron_mass_m_e": 1.6, "mean_longitudinal_polar_phonon_meV": 24}, "structure": {"cell": {"a": 12.915, "b": 6.147, "c": 8.519, "beta": 107.36}, "sites": [["Ca", "4i", 0.186, 0, 0.1175], ["Bi", "4i", 0.4789, 0, 0.2543], ["B", "4i", 0.1045, 0, 0.6849], ["S", "4i", 0.0121, 0, 0.8088], ["S", "4i", 0.347, 0, 0.9646], ["S", "8j", 0.15, 0.2532, 0.6228]], "relaxed_in": "r²SCAN+rVV10", "starting_structure": "a calculated one from the Open Quantum Materials Database"}, "ground_state": {"method": "r²SCAN+rVV10", "program": "dft", "energy_above_hull_meV_per_atom": 57, "magnetic_order": "none"}, "notes_on_the_results": {"notes": ["ε∞ is 6.04 and ε₀ is 26.8, and 1/ε∞ − 1/ε₀, as a mean over directions, is 0.114. The longitudinal polar modes that screen most lie between 12 and 40 meV. One mean stands for them only roughly.", "Electrons, at the zone-boundary point k = (1, 0, 0): the conductivity mass is 0.45, and α uses ⟨√m⟩² = 0.48. Summed over the polar modes, α is 1.97, and with a mean phonon of 24 meV the length √(ħ/2mω) is 18.2 Å. The polaron is bound by 48.2 meV, and its mass is 0.68. With the band's anisotropy, the coupling adds to the polaron's mass, to first order, as α = 2.20 would in a round band. By direction and band, the masses run from about 0.28 to 1.2 or more, so one mass stands for them only roughly. None of these numbers for the electrons counts as a value, since in r²SCAN+rVV10 another valley at the zone-boundary point k = (0, 0, 0.5), or a flat stretch of the band, lies within 0.05 eV of their edge, and the model leaves that out.", "Holes, at the zone-boundary point k = (1, 0, 0): the conductivity mass is 0.64, and α uses ⟨√m⟩² = 1.0. Summed over the polar modes, α is 2.72, and with a mean phonon of 24 meV the length √(ħ/2mω) is 12.6 Å. The polaron is bound by 67.8 meV, and its mass is 1.6. With the band's anisotropy, the coupling adds to the polaron's mass, to first order, as α = 4.30 would in a round band. By direction and band, the masses run from about 0.28 to 16 or more, so one mass stands for them only roughly.", "Each band within 0.12 eV of an edge is calculated out to 0.4 Å⁻¹ from it, and interpolated smoothly between the calculated directions. The conductivity mass is from the carriers' mean squared speed in those bands, by Boltzmann's weights. Their kT is set to two fifths of the phonons' energy, so that a parabolic band's current would be carried at that energy.", "For the coupling and the range of masses, a band is taken as a parabola in each direction, which understates α and the polaron's mass where it flattens further out. Where it doesn't reach the phonons' energy, the parabola is fitted where it comes nearest to that, and is rough. In the coupling, a split-off band counts by its Boltzmann factor at 300 K, or is left out if it's over 0.04 eV away and flat in some direction. A polaron's mass is the conductivity mass times the factor that Feynman's whole solution gives for the ellipsoid that best fits its band.", "The remaining notes are on the crystal's structure and ground state.", "Spin–orbit coupling narrows the gap in r²SCAN+rVV10 little, if at all. In our tests on such compounds of Pb, Bi or Po, that gap was typically 20 to 30% narrower than HSE06's, which may itself be too wide."]}, "run_times": {"this_property": ["r²SCAN+rVV10 finite-difference Γ-point phonons with their ground state (14 atoms, 50 k-points): 2.8 min on 16 vCPUs (Intel Xeon).", "r²SCAN DFPT permittivity and Born charges with their ground state (14 atoms, 50 k-points, further k-points of its own for the field's response): 25 s on 16 vCPUs (AMD EPYC).", "r²SCAN+rVV10 single point with band energies, 3 runs (14 atoms, 30 k-points): from 8 s (bands at 31 k-points) to 12 s (bands at 105 k-points) on 16 vCPUs (Intel Xeon), summing to 31 s.", "r²SCAN+rVV10 single point with band energies (14 atoms, 30 k-points, bands at 20 k-points): 19 s on 4 vCPUs (Intel Xeon).", "r²SCAN+rVV10 single point with band energies (14 atoms, 30 k-points, bands at 169 k-points): 70 s on 4 vCPUs (Intel Xeon).", "Together these used 65 vCPU-minutes."]}}